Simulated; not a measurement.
{"formula": "CaSc2S4", "space_group": "Pnma", "property": "point defect", "of": {"defect": "S vacancy", "site": ["S", "4c", 0.4668, 0.25, 0.285]}, "method": {"name": "HSE06 supercell at one k-point, with the atoms held where r²SCAN left them after a search in PBEsol, and corrected for its size", "program": "VASP 6.6.1, with our DFT code for the band gap and the permittivities, and pydefect 0.10.1 for the correction", "known_error": "Seven anion vacancies' levels were 0.5 eV from measured ones on average."}, "notes": ["A shallow level's depth isn't the hybrid's own, since the model takes its mass and permittivity from the study in r²SCAN.", "The remaining notes are on the crystal's structure and ground state.", "The gap in r²SCAN is typically 20 to 30% too narrow, by our tests."], "caution": "Some of these results are doubtful; see the notes after them.", "values": {"host_band_gap_eV": 2.27, "stable_charges": [2, 1, 0], "further_charges_may_be_stable": true, "transition_levels": [{"charges": "+2/+1", "above_valence_band_eV": 2.17, "below_conduction_band_eV": 0.1, "kind": "shallow donor"}, {"charges": "+1/0", "above_valence_band_eV": null, "below_conduction_band_eV": null}]}, "structure": {"cell": {"a": 11.541, "b": 3.735, "c": 13.491}, "sites": [["Ca", "4c", 0.2399, 0.25, 0.1668], ["Sc", "4c", 0.0574, 0.25, 0.3879], ["Sc", "4c", 0.0857, 0.25, 0.9033], ["S", "4c", 0.0916, 0.25, 0.5748], ["S", "4c", 0.298, 0.25, 0.831], ["S", "4c", 0.3747, 0.25, 0.533], ["S", "4c", 0.4668, 0.25, 0.285]], "relaxed_in": "r²SCAN", "starting_structure": "a measured one from the Crystallography Open Database"}, "ground_state": {"method": "r²SCAN", "program": "our DFT code", "energy_above_hull_meV_per_atom": 0, "magnetic_order": "none"}, "notes_on_the_results": {"notes": ["Charges from +2 to 0 were calculated, in a supercell of 84 atoms whose images lie 11.2 Å apart. There, at one mean-value k-point, away from Γ, VASP relaxed seven defect structures with PBEsol, and then, with r²SCAN, the best at each charge that the defect held. A relaxation stops, often at its first step in the second functional, once it is predicted to gain under 4 meV more in the first or 8 meV in the second, and that gain is counted. One that runs out of steps may have up to 50 meV left. The size correction (after Kumagai and Oba) uses a static permittivity of 17.9 to 20.0 by axis. Of three sites it is on the one that is lowest at a charge of +2, by 0.24 and 0.70 eV in PBEsol. Its other charges were started only there, and on another site its levels may differ. Of the four sites that S has, only three were calculated.", "VASP then ran HSE06 on three of the defect's structures and on the perfect cell, with the atoms held. Those are the states that were stable in r²SCAN or might become so, and the hybrid hasn't tested any other charge. The valence-band top is the perfect cell's highest level, moved by r²SCAN's step from its k-point to the true top, and the gap of 2.3 eV is HSE06's by our DFT code.", "As the Fermi level rises through the gap, the defect's charge goes from +2 to +1, then 0. (+2/+1) is shallow: no deeper state of its electron was found, and a hydrogen-like model with a calculated band mass of 0.66 free-electron masses binds it by roughly 0.1 eV. (+1/0) isn't settled: at a charge of 0, its electron might trap itself in so polar a crystal, and no distortion that would trap it was calculated. It isn't known whether the defect can turn negative.", "Counting from the valence-band top, the study from r²SCAN's energies, in the same gap, has (+2/+1) shallow, about 0.1 eV from the conduction-band bottom by a hydrogen-like model; (+1/0) not settled.", "At a charge of +2, its 3 nearest Sc (at first 2.53 to 2.55 Å away) move about 0.25 Å outwards, and its nearest Ca (at first 3.07 Å away) moves about 0.25 Å outwards.", "At a charge of +1, HSE06 leaves a force of 1.1 eV/Å, net of any in the perfect cell, on an atom of a localised state that misses being stable by 0.28 eV, so that state might gain up to some tenths of an eV by relaxing.", "These further numbers aren't settled. Another state at a charge of +1 isn't counted, since some of the charge is in a band. If it is counted, then by HSE06's own states, at +2 and +1, (+2/+1) lies 0.03 eV below the conduction-band bottom. The energy of so spread an electron depends on the cell. At its one k-point, the perfect crystal's lowest empty level lies 0.30 eV above the conduction-band bottom, and the electron gains up to 0.08 eV by exchange with itself."]}, "run_times": {"this_property": ["Our DFT code, r²SCAN single point (28 atoms, 20 k-points): 19 s on 4 vCPUs (Intel Xeon 6975P-C).", "Our DFT code, HSE06 single point with band energies (28 atoms, 24 k-points, bands at 2 k-points): 3.5 min on 32 vCPUs (AMD EPYC).", "Our DFT code, r²SCAN single point with band energies (28 atoms, 48 k-points, bands at 4 k-points): 11 s on 16 vCPUs (AMD EPYC).", "Our DFT code, r²SCAN DFPT Γ-point phonons, permittivity and Born charges with their ground state (28 atoms, 24 k-points, further k-points of its own for the field's response): 3.0 min on 16 vCPUs (AMD EPYC).", "pydefect, finite-size charge corrections, 12 runs: 2 to 3 s each on 4 vCPUs, summing to 32 s.", "Its runs, timed or not, include those on the perfect crystal, and the semilocal search for the defect's structures."]}}